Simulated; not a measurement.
{"formula": "TlMnVF6", "space_group": "C2", "property": "Bader charges", "method": {"name": "r²SCAN+U (U = 1.7 eV on Mn and 1 eV on V), with Bader's analysis of the density", "program": "our DFT code", "known_error": "In our tests on over 100 crystals, our DFT code's and VASP's mean charges of an element differed by 0.01 e in the median, and by about 0.3 e at most, in perchlorates, where our DFT code's match a calculation with all the electrons."}, "notes": ["A Bader charge is not an oxidation state: in a salt it's usually smaller, and in an alloy it also counts how the atoms share the space.", "Our own script averages the atoms' charges, and gives any maximum of the density on a bond between two like atoms of a non-metal or metalloid to those atoms.", "The values leave out spin–orbit coupling.", "The remaining notes are on the crystal's structure and ground state.", "The crystal's structure is within 0.1 Å of space group P312.", "In our tests on five chlorides and bromides, the gap in r²SCAN with a U was up to 1.5 eV too narrow. We have tested no fluoride, whose gap may be several eV too narrow.", "r²SCAN+U can choose the wrong magnetic order, or give one to a crystal that really has none.", "With a U, an order of the d orbitals can distort a crystal far more than it really does."], "caution": "The crystal's structure or ground state is in some doubt; see the notes after the results.", "structure": {"cell": {"a": 5.535, "b": 9.509, "c": 5.87, "beta": 90.41}, "sites": [["Tl", "2a", 0, 0, 0], ["Mn", "2b", 0, 0.3304, 0.5], ["V", "2b", 0, 0.6653, 0.5], ["F", "4c", 0.1151, 0.5088, 0.6875], ["F", "4c", 0.1741, 0.7996, 0.6868], ["F", "4c", 0.2052, 0.1797, 0.6836]], "relaxed_in": "r²SCAN+U (U = 1.7 eV on Mn and 1 eV on V)", "starting_structure": "a calculated one from the Alexandria database"}, "values": {"mean_charges_e": {"Tl": 0.93, "Mn": 1.65, "V": 2.11, "F": -0.78}, "mean_basin_volumes_Å3": {"Tl": 32.1, "Mn": 10.4, "V": 7.9, "F": 16.2}}, "ground_state": {"method": "r²SCAN+U", "program": "our DFT code", "energy_above_hull_meV_per_atom": 38, "magnetic_order": "ferromagnetic", "kind_of_order_is_decided_in_this_method": false}, "notes_on_the_results": {"notes": ["The basins leave out 4% of the cell, where the density is under 0.001 electrons per bohr³.", "The remaining notes are on the crystal's structure and ground state.", "The crystal's relaxation began in space group P312 with 9 atoms in the primitive cell, and didn't keep that symmetry.", "The magnetic order is undecided, since the lowest states are too close to rank with confidence.", "The gap depends on the order: in r²SCAN+U and on the same k-points, another state, with opposed spins and no net moment, has a gap that is 0.08 eV wider."]}, "run_times": {"this_property": ["Our DFT code, r²SCAN+U single point with Bader charges (9 atoms, 256 k-points, spin-polarised): 41 s on 16 vCPUs (Intel Xeon)."]}}